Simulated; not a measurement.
{"formula": "HfB2", "space_group": "P6/mmm", "property": "relaxed structure and ground state", "method": {"name": "vdW-DF3-opt2", "program": "VASP 6.6.1", "in_general": "The crystal is relaxed with density functional theory in VASP, a plane-wave PAW code, using vdW-DF3-opt2, a nonlocal van der Waals functional, with spin. DFT starts from a learned potential's guess (PET-MAD or PET-OMat) where that lies near the starting structure, and from the starting structure too where the guess goes far. A few collinear magnetic orders are tried wherever a moment survives, and the relaxation keeps the starting symmetry unless such an order lowers it. All this is at 0 K, for perfectly ordered crystals, without zero-point energy, spin–orbit coupling or a Hubbard U. VASP gives the energies, forces and stresses, and our own optimiser moves the atoms and the cell, with the stress corrected for the finite cutoff."}, "values": {"volume_Å3_per_atom": 9.86, "density_g_per_cm3": 11.24, "formation_energy_eV_per_atom": -1.042, "band_gap_eV": 0.0, "magnetic_order": "none"}, "structure": {"cell": {"a": 3.133, "c": 3.479}, "sites": [["Hf", "1a", 0, 0, 0], ["B", "2d", "1/3", "2/3", 0.5]], "relaxed_in": "vdW-DF3-opt2", "starting_structure": "a measured one from the Crystallography Open Database", "before_relaxation": {"space_group": "P6/mmm", "cell": {"a": 3.14, "c": 3.48}, "sites": [["Hf", "1a", 0, 0, 0], ["B", "2d", "1/3", "2/3", 0.5]]}}, "measured": ["Measured at an unlisted temperature: a = 3.140 Å and c = 3.480 Å (Holleck, Journal of Nuclear Materials, 1967; COD 1510711). The relaxed volume is 0.5% smaller."], "notes_on_the_results": {"notes": ["Relaxed HfB₂: space group P6/mmm, 3 atoms in the primitive cell, 9.86 Å³ per atom, 11.24 g/cm³", "Neighbours: Hf has 12 B at 2.51 Å and 8 Hf (6 at 3.13 and 2 at 3.48 Å). B has 3 B at 1.81 Å and 6 Hf at 2.51 Å.", "Formation energy: −1.042 eV per atom, from hcp Hf (space group P6_3/mmc) and α-rhombohedral B (space group R-3m).", "Magnetism: no moments. No lower state came from starting with parallel spins.", "Band gap (vdW-DF3-opt2): none, so it is a metal. Its electrons could fill whole bands, but these overlap the next by at least 1.42 eV. The density of states at the Fermi level, averaged over about 0.1 eV, is 0.09 per eV per atom."]}, "run_times": {"this_calculation": ["VASP, vdW-DF3-opt2 single point, 3 runs (3 atoms, light settings): from 11 s (6×6×6 k-mesh, spin-polarised) to 12 s (900 k-points, spin-polarised) on 16 vCPUs, summing to 34 s.", "The learned potential PET-OMat, finite-difference Hessian to precondition DFT's relaxation, 2 runs (3 atoms): 8 to 10 s each on 4 vCPUs (AMD EPYC).", "VASP, vdW-DF3-opt2 relaxation, 2 runs (3 atoms, 3 steps): 15 s (900 k-points) and 73 s (4,335 k-points) on 16 vCPUs.", "VASP, vdW-DF3-opt2 single point with band energies (3 atoms, 1,859 k-points, bands at 288 k-points): 13 s on 16 vCPUs (AMD EPYC).", "Together these used 37 vCPU-minutes."]}}